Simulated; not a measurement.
{"formula": "C23H19N3S2", "space_group": "C2", "property": "refractive index and optical absorption", "method": {"name": "r²SCAN+rVV10 by independent particles, moved to HSE06's gap, without excitons, local fields, phonons or spin–orbit coupling", "program": "dft", "known_error": "In our tests on three crystals of molecules or rare-gas atoms the refractive index was 6 to 9% too high, partly because their relaxed cells are denser than the measured ones."}, "notes": ["Local fields, which are strong in a molecule or a molecular ion, would lower the index most along its bonds, and can halve the birefringence.", "The onsets rest on HSE06's gap, which is too narrow in such crystals, and leave out excitons, which lower a real edge and so take back much of that error, or reverse it. In our two tests, that gap lay 0.3 and 0.4 eV above the measured edge of absorption.", "Coordinates of k are in the reciprocal axes of the conventional cell.", "The remaining notes are on the crystal's structure and ground state.", "In a crystal of molecules, the gap in r²SCAN+rVV10 was typically 35 to 45% narrower than by G₀W₀ in our tests."], "structure": {"cell": {"a": 22.947, "b": 7.492, "c": 5.464, "beta": 102.39}, "sites": [["C", "2a", 0, 0, 0], ["C", "4c", 0.03, 0.2798, 0.8576], ["C", "4c", 0.0308, 0.0938, 0.8492], ["C", "4c", 0.0643, 0.3861, 0.7116], ["C", "4c", 0.1026, 0.638, 0.4914], ["C", "4c", 0.1306, 0.4523, 0.4716], ["C", "4c", 0.1861, 0.9331, 0.1247], ["C", "4c", 0.1948, 0.4417, 0.6174], ["C", "4c", 0.2016, 0.0182, 0.3562], ["C", "4c", 0.2106, 0.3582, 0.8498], ["C", "4c", 0.2301, 0.8536, 0.0221], ["C", "4c", 0.2391, 0.522, 0.5158], ["H", "2a", 0, 0.8554, 0], ["H", "4c", 0.0553, 0.0279, 0.7264], ["H", "4c", 0.0679, 0.6663, 0.3253], ["H", "4c", 0.1302, 0.4262, 0.2739], ["H", "4c", 0.1356, 0.7447, 0.5203], ["H", "4c", 0.1398, 0.9277, 0.0263], ["H", "4c", 0.1676, 0.0805, 0.4382], ["H", "4c", 0.177, 0.2925, 0.9299], ["H", "4c", 0.2188, 0.7857, 0.8431], ["H", "4c", 0.2273, 0.5874, 0.3348], ["N", "2a", 0, 0.3715, 0], ["N", "4c", 0.0941, 0.319, 0.5624], ["S", "4c", 0.0671, 0.6203, 0.757]], "relaxed_in": "r²SCAN+rVV10", "starting_structure": "a measured one from the Crystallography Open Database"}, "values": {"refractive_index_at_long_wavelengths": 1.86, "electronic_permittivity": 3.46, "refractive_index_at_589_nm": 1.92, "refractive_index_at_589_nm_by_polarisation": {"at 48° from c": 1.8, "along b": 1.88, "at 36° from a": 2.07}, "birefringence_at_long_wavelengths": 0.236, "birefringence_at_589_nm": 0.277, "abbe_number": 19, "onset_of_direct_absorption_at_1_per_μm_eV": 3.62, "onset_above_band_gap_eV": 0.15, "onset_of_direct_absorption_at_10_per_μm_eV": 3.78, "direct_absorption_at_589_nm_per_μm": 0, "efficiency_of_an_ideal_solar_cell_0.5_μm_thick_by_direct_absorption_percent": 0.8}, "ground_state": {"method": "r²SCAN+rVV10", "program": "dft", "energy_above_hull_meV_per_atom": 204, "magnetic_order": "none"}, "notes_on_the_results": {"notes": ["Every transition is moved up by 0.84 eV, which makes the least direct gap 3.61 eV, as in HSE06. The band gap in HSE06 is 3.47 eV, and without phonons nothing is absorbed between the two.", "The transition across r²SCAN+rVV10's least direct gap, at a point near k = (0.27, 0, 0.07), is weak: its Kane energy 2|p|²/m is 0.06 eV, as a mean over polarisations. The first transition at that point whose mean Kane energy is 1 eV or more lies 1.76 eV higher.", "The polarisations' onsets lie close together: their spread, from where one reaches 1 per μm to where all do, is 0.08 eV.", "Up to 11 eV, the mean ε₂, smoothed by 0.1 eV, has peaks of 1.3 at 4.1 eV, 3.0 at 5.0 eV, 6.2 at 6.0 eV and 2.0 at 7.2 eV."]}, "run_times": {"this_property": ["HSE06 single point with band energies (47 atoms, 25 k-points, bands at 6 k-points): 35 s on 16 vCPUs (AMD EPYC).", "r²SCAN+rVV10 single point with independent-particle optics (47 atoms, 40 k-points, 182 bands, k·p interpolation between the k-points): 59 s on 16 vCPUs (Intel Xeon).", "r²SCAN+rVV10 single point with independent-particle optics (47 atoms, 40 k-points, 1 k-point for the optics, 66 empty bands): 34 s on 16 vCPUs (AMD EPYC).", "Together these used 34 vCPU-minutes."]}}